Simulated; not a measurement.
{"formula": "Ti4Pt2Zn5", "space_group": "P2/m", "property": "orbital make-up of the electronic states", "method": {"name": "r²SCAN, with Löwdin's projections of the states", "program": "our DFT code", "known_error": "In our tests on 61 crystals, our DFT code and VASP agreed within 0.05 eV on a centre and 1 point on a share nine times in ten, but another choice of orbitals often changes a share by 10 to 60% of itself, and typically moves a centre by 0.1 eV, or by 0.3 for an early metal's d and 0.7 for a metal's p."}, "notes": ["Our DFT code projects the states on free atoms' orbitals, made orthogonal by Löwdin's method, and our own script averages over energy, so counts and shares are approximate.", "A shell's centre is the mean energy of the middle 80% of its filled states, over all its element's atoms, and its marks are the means around their 10% and 90% points. Its count includes its share of the bonds, so a formally empty shell has one too.", "In our tests against measurement (in arXiv:1505.05245 and arXiv:2007.11150), r²SCAN put the d states of Zn and Cd 1.6 to 3.2 eV too high.", "Energies are from the Fermi level, and states are counted down to −12 eV, or −17 for Ti 3d and Zn 3d. A shell may have gaps between its marks, so its centre is a mean and needn't be a level. Weight in a distant band can pull a mark far out, and the centre too.", "Densities of states are of both spins, and are converged to about 5%, except beside narrow peaks and in dips. Those at the Fermi level are averaged over about 0.1 eV, so beside a steep edge they take in its tail.", "The rest of the states lies in shells that aren't named, such as most elements' outer s, or in no orbital, as between the atoms. Most metals' empty p shells aren't projected on, so their neighbours' counts and shares take in part of that weight.", "These states are calculated without spin–orbit coupling, which would split Pt 5d.", "The remaining notes are on the crystal's structure and ground state.", "r²SCAN can give a metal moments that are too large, or that the real one lacks, and can choose the wrong order."], "values": {"filled_shells": {"Ti 3d": {"electrons_per_atom": 3.1, "centre_eV": -1.66, "lower_mark_eV": -5.0, "upper_mark_eV": -0.3}, "Pt 5d": {"electrons_per_atom": 9.0, "centre_eV": -4.12, "lower_mark_eV": -5.9, "upper_mark_eV": -2.2}, "Zn 3d": {"electrons_per_atom": 10.0, "centre_eV": -7.38, "lower_mark_eV": -7.8, "upper_mark_eV": -6.9}}, "states_at_the_fermi_level_per_eV_per_atom": 0.5, "mean_states_per_eV_per_atom_in_ranges_from_the_fermi_level": {"−1.5 to 0 eV": 0.67, "−0.3 to 0 eV": 0.56, "0 to 0.3 eV": 0.55, "0 to 1.5 eV": 0.66}, "shares_at_the_fermi_level_percent": {"Ti 3d": 68, "Pt 5d": 6, "Zn 3d": 1, "the rest": 25}, "states_at_the_fermi_level_per_eV_per_atom_of_its_element": {"Ti 3d": 0.94, "Pt 5d": 0.15, "Zn 3d": 0.011}}, "structure": {"cell": {"a": 6.757, "b": 2.789, "c": 9.071, "beta": 93.5}, "sites": [["Ti", "2m", 0.2243, 0, 0.5465], ["Ti", "2m", 0.3532, 0, 0.1065], ["Pt", "2n", 0.4389, 0.5, 0.3531], ["Zn", "1b", 0, 0.5, 0], ["Zn", "2n", 0.0587, 0.5, 0.2892], ["Zn", "2n", 0.2892, 0.5, 0.8368]], "relaxed_in": "r²SCAN", "starting_structure": "a calculated one from the Alexandria database"}, "ground_state": {"method": "r²SCAN", "program": "our DFT code", "energy_above_hull_meV_per_atom": 107, "magnetic_order": "ferrimagnetic"}, "notes_on_the_results": {"notes": ["Within 1.5 eV of the Fermi level the density of states, per eV and atom and averaged over about 0.1 eV, is highest (0.84) at −0.45 eV. Within 1.5 eV of the Fermi level it is lowest (0.41) at the lower end of that range."]}, "run_times": {"this_property": ["Our DFT code, r²SCAN single point with density of states (11 atoms, 312 k-points, 1,840-point k-mesh for the density of states, spin-polarised): 72 s on 16 vCPUs (AMD EPYC)."]}}